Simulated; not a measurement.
{"series": "The ions of TaCl₄₋ₙ(OEt)ₙ, in the gas", "what_changes": "the number of Cl ligands that OEt replaces, n", "about": "These values are gathered from the members' own records, and the series may have further members that aren't given here. A pair of members is compared in the methods that have both. The methods disagree on it if two put it in opposite orders, each by more than any stated margin, and it's otherwise too close to tell if one is within that margin. Signs are counted likewise. A percentage is null where the mean size is within the margin. Agreement between methods doesn't show that they're right.", "quantities": [{"quantity": "the vertical ionisation energy, in eV", "methods_and_checks": ["Single points in PySCF, in a triple-zeta basis with diffuse functions (quadruple zeta for CCSD(T)), on ωB97X-D3(BJ) structures, with a shared spin–orbit shift and, unless the value is vertical, zero-point energy. A member may never have been made. The check that follows covers only the members that are marked as within it. On 24 measured vertical ionisation energies of transition metals' compounds (d⁰ and d¹⁰ halides and oxides, metallocenes and two carbonyls), ωB97M-V is off by a mean of 0.22 eV (2.3%), which passes the limit of 5% that was set beforehand, as do its trends."], "members": [{"member": "TaCl4", "ωB97M-V": 7.76, "PBE0-D3(BJ)": 7.63, "r²SCAN-D4": 7.49, "B2GP-PLYP-D3(BJ)": 7.47, "CCSD(T)": 7.55}, {"member": "TaCl3(OEt)", "ωB97M-V": 7.27, "PBE0-D3(BJ)": 7.14, "r²SCAN-D4": 7.02, "B2GP-PLYP-D3(BJ)": 6.98, "CCSD(T)": 7.06}, {"member": "Ta(OEt)4", "ωB97M-V": 6.24, "PBE0-D3(BJ)": 6.13, "r²SCAN-D4": 6.08, "B2GP-PLYP-D3(BJ)": 5.98}], "agreement": {"margin": 0.05, "all methods": {"on_each_member's_sign": {"agree": 3, "disagree": 0}, "on_each_pair's_order": {"agree": 3, "disagree": 0}}, "PBE0-D3(BJ) against ωB97M-V": {"on_each_member's_sign": {"agree": 3, "disagree": 0}, "on_each_pair's_order": {"agree": 3, "disagree": 0}, "mean_difference": -0.123, "mean_absolute_difference_as_percent_of_the_mean_size": 1.7, "mean_absolute_difference_in_changes_between_members_as_percent_of_their_mean_size": 1.3}, "r²SCAN-D4 against ωB97M-V": {"on_each_member's_sign": {"agree": 3, "disagree": 0}, "on_each_pair's_order": {"agree": 3, "disagree": 0}, "mean_difference": -0.227, "mean_absolute_difference_as_percent_of_the_mean_size": 3.2, "mean_absolute_difference_in_changes_between_members_as_percent_of_their_mean_size": 7.2}, "B2GP-PLYP-D3(BJ) against ωB97M-V": {"on_each_member's_sign": {"agree": 3, "disagree": 0}, "on_each_pair's_order": {"agree": 3, "disagree": 0}, "mean_difference": -0.28, "mean_absolute_difference_as_percent_of_the_mean_size": 3.9, "mean_absolute_difference_in_changes_between_members_as_percent_of_their_mean_size": 2.0}, "CCSD(T) against ωB97M-V": {"on_each_member's_sign": {"agree": 2, "disagree": 0}, "on_each_pair's_order": {"agree": 1, "disagree": 0}, "mean_difference": -0.21, "mean_absolute_difference_as_percent_of_the_mean_size": 2.8, "mean_absolute_difference_in_changes_between_members_as_percent_of_their_mean_size": 0.0}}}, {"quantity": "the adiabatic ionisation energy, in eV", "methods_and_checks": ["Single points in PySCF, in a triple-zeta basis with diffuse functions (quadruple zeta for CCSD(T)), on ωB97X-D3(BJ) structures, with a shared spin–orbit shift and, unless the value is vertical, zero-point energy. A member may never have been made. Each ion has the lowest form that any start reached. Other isomers weren't searched for, and may lie lower. The check that follows covers only the members that are marked as within it. On 23 measured adiabatic ionisation energies of transition metals' compounds (small oxides, carbonyls, Cp compounds and three monofluorides), ωB97M-V is off by a mean of 0.22 eV (2.9%), which passes the limit of 5% that was set beforehand, as do its trends."], "members": [{"member": "TaCl4", "ωB97M-V": 7.26, "PBE0-D3(BJ)": 7.13, "r²SCAN-D4": 7.02, "B2GP-PLYP-D3(BJ)": 7.02, "CCSD(T)": 7.13}, {"member": "TaCl3(OEt)", "ωB97M-V": 6.42, "PBE0-D3(BJ)": 6.31, "r²SCAN-D4": 6.22, "B2GP-PLYP-D3(BJ)": 6.18, "CCSD(T)": 6.29}, {"member": "Ta(OEt)4", "ωB97M-V": 4.31, "PBE0-D3(BJ)": 4.24, "r²SCAN-D4": 4.28, "B2GP-PLYP-D3(BJ)": 4.1}], "agreement": {"margin": 0.05, "all methods": {"on_each_member's_sign": {"agree": 3, "disagree": 0}, "on_each_pair's_order": {"agree": 3, "disagree": 0}}, "PBE0-D3(BJ) against ωB97M-V": {"on_each_member's_sign": {"agree": 3, "disagree": 0}, "on_each_pair's_order": {"agree": 3, "disagree": 0}, "mean_difference": -0.103, "mean_absolute_difference_as_percent_of_the_mean_size": 1.7, "mean_absolute_difference_in_changes_between_members_as_percent_of_their_mean_size": 2.0}, "r²SCAN-D4 against ωB97M-V": {"on_each_member's_sign": {"agree": 3, "disagree": 0}, "on_each_pair's_order": {"agree": 3, "disagree": 0}, "mean_difference": -0.157, "mean_absolute_difference_as_percent_of_the_mean_size": 2.6, "mean_absolute_difference_in_changes_between_members_as_percent_of_their_mean_size": 7.1}, "B2GP-PLYP-D3(BJ) against ωB97M-V": {"on_each_member's_sign": {"agree": 3, "disagree": 0}, "on_each_pair's_order": {"agree": 3, "disagree": 0}, "mean_difference": -0.23, "mean_absolute_difference_as_percent_of_the_mean_size": 3.8, "mean_absolute_difference_in_changes_between_members_as_percent_of_their_mean_size": 1.0}, "CCSD(T) against ωB97M-V": {"on_each_member's_sign": {"agree": 2, "disagree": 0}, "on_each_pair's_order": {"agree": 1, "disagree": 0}, "mean_difference": -0.13, "mean_absolute_difference_as_percent_of_the_mean_size": 1.9, "mean_absolute_difference_in_changes_between_members_as_percent_of_their_mean_size": 0.0}}}, {"quantity": "the adiabatic electron affinity, in eV", "methods_and_checks": ["Single points in PySCF, in a triple-zeta basis with diffuse functions (quadruple zeta for CCSD(T)), on ωB97X-D3(BJ) structures, with a shared spin–orbit shift and, unless the value is vertical, zero-point energy. A member may never have been made. Each ion has the lowest form that any start reached. Other isomers weren't searched for, and may lie lower. The check that follows covers only the members that are marked as within it. On 36 measured adiabatic electron affinities of transition metals' compounds (mostly oxides and carbonyls, with only two halides), ωB97M-V is off by a mean of 0.20 eV (9.8%), which passes the limit of 12% that was set beforehand, as do its trends."], "members": [{"member": "TaCl4", "note": "The singlet of TaCl4⁻ lies too close to its triplet to be sure of its spin.", "ωB97M-V": 1.92, "PBE0-D3(BJ)": 1.79, "r²SCAN-D4": 1.7, "B2GP-PLYP-D3(BJ)": 1.74, "CCSD(T)": 1.82}, {"member": "TaCl3(OEt)", "note": "In ωB97M-V, TaCl3(OEt)⁻ is a mixture of spins (⟨S²⟩ is 0.18, against 0.00 for a pure singlet), and no energy is corrected for that.", "ωB97M-V": 1.62, "PBE0-D3(BJ)": 1.38, "r²SCAN-D4": 1.4, "B2GP-PLYP-D3(BJ)": 1.46, "CCSD(T)": 1.69}, {"member": "Ta(OEt)4", "ωB97M-V": 0.78, "PBE0-D3(BJ)": 0.57, "r²SCAN-D4": 0.58, "B2GP-PLYP-D3(BJ)": 0.71}], "agreement": {"margin": 0.05, "all methods": {"on_each_member's_sign": {"agree": 3, "disagree": 0}, "on_each_pair's_order": {"agree": 3, "disagree": 0}}, "PBE0-D3(BJ) against ωB97M-V": {"on_each_member's_sign": {"agree": 3, "disagree": 0}, "on_each_pair's_order": {"agree": 3, "disagree": 0}, "mean_difference": -0.193, "mean_absolute_difference_as_percent_of_the_mean_size": 13.4, "mean_absolute_difference_in_changes_between_members_as_percent_of_their_mean_size": 9.6}, "r²SCAN-D4 against ωB97M-V": {"on_each_member's_sign": {"agree": 3, "disagree": 0}, "on_each_pair's_order": {"agree": 3, "disagree": 0}, "mean_difference": -0.213, "mean_absolute_difference_as_percent_of_the_mean_size": 14.8, "mean_absolute_difference_in_changes_between_members_as_percent_of_their_mean_size": 1.8}, "B2GP-PLYP-D3(BJ) against ωB97M-V": {"on_each_member's_sign": {"agree": 3, "disagree": 0}, "on_each_pair's_order": {"agree": 3, "disagree": 0}, "mean_difference": -0.137, "mean_absolute_difference_as_percent_of_the_mean_size": 9.5, "mean_absolute_difference_in_changes_between_members_as_percent_of_their_mean_size": 9.6}, "CCSD(T) against ωB97M-V": {"on_each_member's_sign": {"agree": 2, "disagree": 0}, "on_each_pair's_order": {"agree": 1, "disagree": 0}, "mean_difference": -0.015, "mean_absolute_difference_as_percent_of_the_mean_size": 4.8, "mean_absolute_difference_in_changes_between_members_as_percent_of_their_mean_size": 56.7}}}, {"quantity": "the peak of the total cross section for ionisation by electrons, in Å²", "methods_and_checks": ["The binary-encounter-Bethe (BEB) model, on PySCF's Hartree–Fock orbitals with its threshold moved to DFT's ionisation energy, or on G₀W₀'s levels from ωB97X-D3(BJ). Both have core potentials beyond Ne. On 1 measured peak cross section of a transition metal's compound, BEB on Hartree–Fock's levels is off by 0.30 Å² (2.0%), but that is too few to judge."], "members": [{"member": "TaCl4", "BEB on Hartree–Fock's levels": 15.6, "BEB on G₀W₀'s levels": 18.0}, {"member": "TaCl3(OEt)", "BEB on Hartree–Fock's levels": 19.3, "BEB on G₀W₀'s levels": 22.4}, {"member": "Ta(OEt)4", "BEB on Hartree–Fock's levels": 31.2, "BEB on G₀W₀'s levels": 36.7}], "agreement": {"BEB on G₀W₀'s levels against BEB on Hartree–Fock's levels": {"on_each_member's_sign": {"agree": 3, "disagree": 0}, "on_each_pair's_order": {"agree": 3, "disagree": 0}, "mean_difference": 3.67, "mean_absolute_difference_as_percent_of_the_mean_size": 16.6, "mean_absolute_difference_in_changes_between_members_as_percent_of_their_mean_size": 19.9}}}, {"quantity": "the mean static electronic polarisability, in Å³", "methods_and_checks": ["ωB97M-V without its VV10 term, in PySCF, with all electrons in x2c-TZVPPall and diffuse functions. The polarisability is the electronic part alone, from the dipole in small static fields. The check that follows covers only the members that are marked as within it. On 16 measured polarisabilities (of hydrides, halides, three metallocenes and OsO4), ωB97M-V is off by a mean of 0.31 Å³ (3.6%), which passes the limit of 6% that was set beforehand, as do its trends."], "members": [{"member": "TaCl4", "ωB97M-V": 14.7}, {"member": "TaCl3(OEt)", "ωB97M-V": 17.2}, {"member": "Ta(OEt)4", "ωB97M-V": 24.9}]}]}